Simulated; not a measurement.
{"formula": "La2FeIr3As4", "space_group": "P-4m2", "property": "magnetic ground state among collinear orders", "method": {"name": "r²SCAN", "program": "dft", "known_error": "On metals of V to Ni other than oxides and halides in our tests, it told rightly whether a magnet has a net moment or is an antiferromagnet in 82 of 96, made strong magnets' net moments 14% too large on average, and gave moments to 13 of 22 that have no magnetic order. Its competing phases and elements may have used any of our builds. Put on one zero, their energies agreed within 0.13 meV per atom in nine of ten, but about one magnetic run in fifty ended in another state."}, "notes": ["The moments are spins alone, and a site's is that within a sphere whose radius is about 0.4 of its atom's shortest bond.", "The values with spin–orbit coupling rest on a further run, with no atom moved and the spins started along c. All the others leave it out.", "r²SCAN puts the magnetic metals Cr, Fe and Co too low in energy beside many of their compounds, so one that has been made can seem unstable, most of all where that element is among its competing phases.", "Plain r²SCAN's moments in the antiferromagnetic metals that we tested were about right where the measured ones are large, but 1 to 2 μB too high where those are about 2 μB or less. Plain r²SCAN also gives moments, small or large, to many metals that have no magnetic order."], "caution": "Some of these results are doubtful; see the notes after them.", "structure": {"cell": {"a": 4.368, "c": 9.831}, "sites": [["La", "2g", 0, 0.5, 0.2566], ["Fe", "1a", 0, 0, 0], ["Ir", "1b", 0.5, 0.5, 0], ["Ir", "2g", 0, 0.5, 0.6151], ["As", "1c", 0.5, 0.5, 0.5], ["As", "1d", 0, 0, 0.5], ["As", "2g", 0, 0.5, 0.8705]], "relaxed_in": "r²SCAN", "starting_structure": "a calculated one from the Alexandria database"}, "values": {"magnetic_order": "antiferromagnetic", "kind_of_order_is_decided_in_this_method": true, "net_moment_μB_per_formula_unit": 0.0, "site_moments_μB": {"Fe": [2.84, -2.84]}, "with_spin_orbit": {"sizes_of_spin_moments_μB": {"Fe": 2.84}}, "without_it_on_the_same_k_points": {"sizes_of_spin_moments_μB": {"Fe": 2.85}}, "list_of_orders": [{"order": "the ground state's order (spins opposed in all of the Fe–Fe pairs at 4.36 Å and all at 9.87 Å)", "energy_meV_per_magnetic_atom": -80}, {"order": "spins opposed in all of the Fe–Fe pairs at 4.36 Å and none at 9.87 Å", "energy_meV_per_magnetic_atom": -66}, {"order": "spins opposed in half of the Fe–Fe pairs at 4.36 Å and none at 9.87 Å", "energy_meV_per_magnetic_atom": -55}, {"order": "spins opposed in half of the Fe–Fe pairs at 4.36 Å and all at 9.87 Å", "energy_meV_per_magnetic_atom": -48}, {"order": "parallel spins", "energy_meV_per_magnetic_atom": 0}]}, "ground_state": {"method": "r²SCAN", "program": "dft", "energy_above_hull_meV_per_atom": 100}, "notes_on_the_results": {"notes": ["By their coarse meshes of k-points, the list's energies can be several meV off.", "Spins are opposed in all of the Fe–Fe pairs at 4.37 Å and in none at 6.18 Å. The spins form alternating (111) layers, 2.9 Å apart.", "This is the lowest state found from seven collinear starts. The list's distances and energies, per Fe, are from rougher runs with fewer k-points, on the structure relaxed from parallel spins. With the two compared states relaxed and with the full k-points, this state lies 73 meV per Fe below parallel spins. The list leaves out further states, from +17.2 up."]}}